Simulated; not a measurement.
{"formula": "Y2Pt2S7", "space_group": "Fd-3m", "property": "electric field gradients and quadrupole couplings", "method": {"name": "r²SCAN", "program": "dft", "known_error": "In our tests on 74 crystals, 83 quadrupole couplings of various elements lay typically 10% from the measured ones, and within 25% four times in five, though small ones can be far off."}, "notes": ["The gradients are for atoms at rest. Vzz is the tensor's principal value of largest size. A coupling is the size of eQVzz/h, for the isotope's tabulated quadrupole moment Q (Stone, IAEA, INDC(NDS)-0833, 2021). A site's number counts its element's sites in the structure's order.", "Spin–orbit coupling is left out, which can move the gradients at and beside Pt. In our tests it moved some heavy elements' by next to nothing, and Bi's in Bi₂Se₃ by over half."], "caution": "Some of these results are doubtful; see the notes after them.", "structure": {"origin_choice": 2, "cell": {"a": 12.171}, "sites": [["Y", "16c", 0, 0, 0], ["Pt", "16d", 0.5, 0.5, 0.5], ["S", "8a", 0.125, 0.125, 0.125], ["S", "48f", 0.4141, 0.125, 0.125]], "relaxed_in": "r²SCAN", "starting_structure": "a calculated one from the Materials Project"}, "values": {"sites": {"Y": {"Vzz_1e21_V_per_m2": -5.13, "asymmetry": 0.0}, "Pt": {"Vzz_1e21_V_per_m2": null}, "S1": {"Vzz_1e21_V_per_m2": 0.0}, "S2": {"Vzz_1e21_V_per_m2": -14.9, "asymmetry": 0.95, "Vzz_axis": "along ⟨110⟩", "isotope": "33S", "quadrupole_coupling_size_MHz": 25.0, "highest_NQR_line_MHz": 14.3}}}, "ground_state": {"method": "r²SCAN", "program": "dft", "energy_above_hull_meV_per_atom": 82, "magnetic_order": "none"}, "notes_on_the_results": {"notes": ["In 10²¹ V/m², Vzz comes out as +9.9 (asymmetry 0.00) at Pt. That isn't given as a value, since it's what is left of large parts that cancel, on which our codes have disagreed.", "By Löwdin's projections, S2's p orbital along the axis of Vzz holds 1.74 electrons, and the two across it 1.42 each on average. These counts move charge from anions to cations, so they compare only between sites with like neighbours, and to about 0.03 electron. In our tests such counts followed large changes of a gradient, but not always those of about 10%.", "Where the asymmetry is near 1, Vzz's sign and axis say little.", "The remaining notes are on the crystal's structure and ground state.", "At its size, the gap in r²SCAN is typically 20 to 40% too narrow, by our tests, and can be under half the real one."]}, "run_times": {"this_property": ["r²SCAN single point with electric field gradients (22 atoms, 5×5×5 k-mesh): 15 s on 4 vCPUs (AMD EPYC).", "r²SCAN single point (22 atoms, 5×5×5 k-mesh): 16 s on 4 vCPUs (AMD EPYC).", "Together these used 2.1 vCPU-minutes."]}}